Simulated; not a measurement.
{"formula": "Ca2V2O7", "space_group": "P-1", "property": "Seebeck coefficient against doping and temperature", "of": {"carriers": "holes"}, "method": {"name": "Boltzmann equation at a constant relaxation time, on r²SCAN's bands with spin–orbit coupling", "program": "The DFT code and BoltzTraP2 26.3.1"}, "notes": ["BoltzTraP2 interpolated the bands from 76 k-points that symmetry leaves distinct, and misses further points near the edges by about 2 meV.", "Each mass is that of one parabolic band with as many holes and the same conductivity or Seebeck coefficient.", "The values without an axis are for grains of all orientations side by side. In so low a symmetry the axes are the conductivity's principal ones, which are found anew at each doping and temperature.", "While one sign of carrier conducts, the coefficient depends on how the relaxation time changes with energy, and not on its length. The second set of values has scattering in proportion to the density of states, which in doped crystals missed measurements by more, nearly always falling short, and sometimes had the wrong sign.", "Doping only moves the Fermi level in the static crystal's bands, which is crude at 10²¹ per cm³. Phonon drag and polarons are left out, and whether the crystal can be so doped or so heated isn't calculated.", "The remaining notes are on the crystal's structure and ground state.", "In our tests on thirteen oxides of pentavalent V, the gap in r²SCAN was from 13% narrower than the measured one to 30% wider, and more often wider."], "caution": "Some of these results are doubtful; see the notes after them.", "structure": {"cell": {"a": 6.662, "b": 6.943, "c": 7.023, "alpha": 85.81, "beta": 63.82, "gamma": 82.68}, "sites": [["Ca", "2i", 0.2361, 0.4482, 0.2375], ["Ca", "2i", 0.244, 0.841, 0.8292], ["V", "2i", 0.2246, 0.9493, 0.3447], ["V", "2i", 0.3021, 0.3334, 0.7338], ["O", "2i", 0.0384, 0.9044, 0.6299], ["O", "2i", 0.1403, 0.1807, 0.9213], ["O", "2i", 0.1555, 0.4464, 0.6037], ["O", "2i", 0.2546, 0.7862, 0.1711], ["O", "2i", 0.3643, 0.5061, 0.8604], ["O", "2i", 0.3885, 0.1295, 0.238], ["O", "2i", 0.4524, 0.8, 0.4364]], "relaxed_in": "r²SCAN", "starting_structure": "a calculated one from the Materials Project"}, "values": {"net_doping_per_cm3": [1e+18, 1e+19, 1e+20, 1e+21], "seebeck_coefficient_microvolt_per_K": {"300 K": [705, 507, 311, 129], "600 K": [785, 587, 389, 195], "900 K": [835, 636, 438, 243]}, "seebeck_coefficient_with_scattering_by_density_of_states_microvolt_per_K": {"300 K": [629, 431, 236, 67], "600 K": [731, 532, 335, 146], "900 K": [787, 589, 391, 197]}, "seebeck_coefficient_by_axis_microvolt_per_K": {"best conducting": {"300 K": [706, 508, 313, 135], "600 K": [785, 587, 389, 194], "900 K": [829, 631, 433, 237]}, "second": {"300 K": [712, 514, 317, 130], "600 K": [794, 595, 398, 205], "900 K": [846, 648, 450, 255]}, "third": {"300 K": [692, 494, 297, 112], "600 K": [773, 575, 377, 184], "900 K": [829, 631, 433, 239]}}, "conductivity_over_relaxation_time_1e18_per_ohm_m_s": {"300 K": [0.0035, 0.035, 0.34, 2.6], "600 K": [0.0019, 0.019, 0.19, 1.6], "900 K": [0.0013, 0.013, 0.13, 1.2]}, "conductivity_over_relaxation_time_by_axis_1e18_per_ohm_m_s": {"best conducting": {"300 K": [0.0051, 0.051, 0.49, 4.0], "600 K": [0.0028, 0.028, 0.28, 2.5], "900 K": [0.0019, 0.019, 0.19, 1.8]}, "second": {"300 K": [0.0031, 0.03, 0.3, 2.3], "600 K": [0.0018, 0.018, 0.17, 1.5], "900 K": [0.0013, 0.013, 0.13, 1.2]}, "third": {"300 K": [0.0022, 0.022, 0.21, 1.5], "600 K": [0.0011, 0.011, 0.11, 0.91], "900 K": [0.00072, 0.0072, 0.071, 0.65]}}, "fermi_level_below_the_valence_band_top_eV": {"300 K": [-0.15, -0.09, -0.03, 0.04], "600 K": [-0.38, -0.26, -0.14, -0.01], "900 K": [-0.62, -0.44, -0.26, -0.07]}, "conductivity_mass_in_electron_masses": {"300 K": [8.1, 8.2, 8.4, 11], "600 K": [15, 15, 15, 17], "900 K": [22, 22, 22, 24]}, "seebeck_mass_in_electron_masses": {"300 K": [5.1, 5.1, 5.2, 5.0], "600 K": [4.8, 4.8, 4.8, 4.6], "900 K": [4.7, 4.7, 4.7, 4.6]}, "highest_power_factor_over_relaxation_time_1e10_W_per_m_K2_s": {"300 K": 4.9, "600 K": 6.3, "900 K": 7.1}, "doping_at_that_power_factor_per_cm3": {"300 K": 5e+20, "600 K": 1e+21, "900 K": 1e+21}, "seebeck_coefficient_at_that_power_factor_microvolt_per_K": {"300 K": 178, "600 K": 195, "900 K": 243}, "gap_of_these_bands_eV": 3.22}, "ground_state": {"method": "r²SCAN", "program": "dft", "energy_above_hull_meV_per_atom": 0, "magnetic_order": "none"}, "notes_on_the_results": {"notes": ["The holes are so heavy that they may hop rather than move in bands, which the calculation assumes.", "The bands have a gap of 3.22 eV, against a gap of 3.23 eV without spin–orbit coupling.", "Within 0.3 eV of their top, the valence bands have maxima at the zone-boundary point k = (0, 0.5, 0.5) (one valley), at a point near k = (0.17, 0.2, −0.37) (2 valleys, 0.16 eV lower), at a point near k = (0.3, −0.3, 0.62) (2 valleys, 0.17 eV lower), at the zone-boundary point k = (0, 0.5, 0) (one valley, 0.22 eV lower) and further off at other points. Here k is in the reciprocal axes of the conventional cell. Valleys with a barrier of under 15 meV between them count as one.", "The highest power factor is sought among the dopings of 10¹⁷ to 10²¹ per cm³ that give the coefficient the carriers' own sign, and leave the Fermi level within 0.5 eV of the gap. At 600 and 900 K it is still rising at one of those limits."], "on_the_method": {"known_error": "In our only tests with gaps over 1 eV in r²SCAN, on three oxides and TiCoSb, whose gaps reach 2.2 eV, it fell short of all 14 measured coefficients, typically by a third."}}, "run_times": {"this_property": ["r²SCAN+SOC single point with band energies, 2 runs (22 atoms, 36 k-points): 25 s (bands at 40 k-points) and 47 s (bands at 76 k-points) on 16 vCPUs (AMD EPYC).", "BoltzTraP2, band interpolation and Boltzmann transport (22 atoms, 22 bands, 76 irreducible k-points): 9 s on 4 vCPUs (AMD EPYC).", "BoltzTraP2, band interpolation and search for valleys (22 atoms, 22 bands, 76 irreducible k-points): 3 s on 4 vCPUs (AMD EPYC).", "Together these used 20 vCPU-minutes."]}}